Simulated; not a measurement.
{"formula": "Mg2Pt3Sn2", "space_group": "R3m", "property": "orbital make-up of the electronic states", "method": {"name": "r²SCAN, with Löwdin's projections of the states", "program": "our DFT code", "known_error": "In our tests on 61 crystals, our DFT code and VASP agreed within 0.05 eV on a centre and 1 point on a share nine times in ten, but another choice of orbitals often changes a share by 10 to 60% of itself, and typically moves a centre by 0.1 eV, or by 0.3 for an early metal's d and 0.7 for a metal's p."}, "notes": ["Our DFT code projects the states on free atoms' orbitals, made orthogonal by Löwdin's method, and our own script averages over energy, so counts and shares are approximate.", "A shell's centre is the mean energy of the middle 80% of its filled states, over all its element's atoms, and its marks are the means around their 10% and 90% points. Its count includes its share of the bonds, so a formally empty shell has one too.", "Energies are from the Fermi level, and states are counted down to −12 eV, or −17 for Sn 5s and Sn 5p. A shell may have gaps between its marks, so its centre is a mean and needn't be a level. Weight in a distant band can pull a mark far out, and the centre too.", "Densities of states are of both spins, and are converged to about 5%, except beside narrow peaks and in dips. Those at the Fermi level are averaged over about 0.1 eV, so beside a steep edge they take in its tail.", "The rest of the states lies in shells that aren't named, such as most elements' outer s, or in no orbital, as between the atoms. Most metals' empty p shells aren't projected on, so their neighbours' counts and shares take in part of that weight.", "These states are calculated without spin–orbit coupling, which would split Pt 5d and Sn 5p."], "values": {"filled_shells": {"Pt 5d": {"electrons_per_atom": 9.3, "centre_eV": -3.78, "lower_mark_eV": -5.5, "upper_mark_eV": -2.1}, "Sn 5s": {"electrons_per_atom": 1.5, "centre_eV": -8.3, "lower_mark_eV": -10.2, "upper_mark_eV": -2.3}, "Sn 5p": {"electrons_per_atom": 3.1, "centre_eV": -4.06, "lower_mark_eV": -6.7, "upper_mark_eV": -0.8}}, "states_at_the_fermi_level_per_eV_per_atom": 0.38, "mean_states_per_eV_per_atom_in_ranges_from_the_fermi_level": {"−1.5 to 0 eV": 0.3, "−0.3 to 0 eV": 0.44, "0 to 0.3 eV": 0.35, "0 to 1.5 eV": 0.32}, "shares_at_the_fermi_level_percent": {"Pt 5d": 37, "Sn 5p": 35, "Sn 5s": 8, "the rest": 20}, "states_at_the_fermi_level_per_eV_per_atom_of_its_element": {"Pt 5d": 0.32, "Sn 5s": 0.11, "Sn 5p": 0.46}}, "structure": {"cell": {"a": 4.511, "c": 22.011}, "sites": [["Mg", "3a", 0, 0, 0], ["Mg", "3a", 0, 0, 0.4924], ["Pt", "3a", 0, 0, 0.1224], ["Pt", "3a", 0, 0, 0.6214], ["Pt", "3a", 0, 0, 0.8707], ["Sn", "3a", 0, 0, 0.2496], ["Sn", "3a", 0, 0, 0.7438]], "relaxed_in": "r²SCAN", "starting_structure": "a calculated one from the Open Quantum Materials Database"}, "ground_state": {"method": "r²SCAN", "program": "our DFT code", "energy_above_hull_meV_per_atom": 42, "magnetic_order": "none"}, "notes_on_the_results": {"notes": ["Within 1.5 eV of the Fermi level the density of states, per eV and atom and averaged over about 0.1 eV, is highest (0.48) at −0.15 eV. It stays above half of that from −0.33 to +1.38 eV. Within 1.5 eV of the Fermi level it is lowest (0.17) at −0.50 eV."]}, "run_times": {"this_property": ["Our DFT code, r²SCAN single point with density of states (7 atoms, 9×9×9 k-mesh, 17×17×17 k-mesh for the density of states): 44 s on 16 vCPUs (AMD EPYC)."]}}